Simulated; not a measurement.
{"formula": "VP2O7", "space_group": "P2_1", "property": "electric field gradients and quadrupole couplings", "method": {"name": "r²SCAN+U (U = 1 eV on V)", "program": "dft", "known_error": "In our tests on 74 crystals, none a known magnet or with a U, 83 quadrupole couplings lay typically 10% from the measured ones, but small ones can be far off, and in four salts with nearly degenerate d orbitals Fe's Mössbauer splittings were mostly 1.6 to 3 times too large."}, "notes": ["The gradients are for atoms at rest. Vzz is the tensor's principal value of largest size. A coupling is the size of eQVzz/h, for the isotope's tabulated quadrupole moment Q (Stone, IAEA, INDC(NDS)-0833, 2021). A site's number counts its element's sites in the structure's order.", "The gradients are those of the magnetic state, whose order, uneven filling of the orbitals or slight distortion can give a site a gradient or an asymmetry that the structure's symmetry forbids. Where it makes a site's atoms differ, the largest is given. An NQR line leaves out the hyperfine field of that order, which would split it.", "The remaining notes are on the crystal's structure and ground state.", "r²SCAN+U can choose the wrong magnetic order, or give one to a crystal that really has none.", "A U can give moments to a compound with one d electron that really has none, as it does the metal SrVO₃, and VO₂, whose ions really pair."], "caution": "The crystal's structure or ground state is in some doubt; see the notes after the results.", "structure": {"cell": {"a": 4.803, "b": 7.903, "c": 6.893, "beta": 106.02}, "sites": [["V", "2a", 0.2124, 0, 0.2264], ["P", "2a", 0.2332, 0.2688, 0.602], ["P", "2a", 0.3929, 0.682, 0.0094], ["O", "2a", 0.0301, 0.8249, 0.33], ["O", "2a", 0.1359, 0.1668, 0.411], ["O", "2a", 0.1563, 0.5507, 0.9631], ["O", "2a", 0.2797, 0.8603, 0.0146], ["O", "2a", 0.4108, 0.1389, 0.7687], ["O", "2a", 0.4114, 0.1722, 0.1315], ["O", "2a", 0.4252, 0.4191, 0.5905]], "relaxed_in": "r²SCAN+U (U = 1 eV on V)", "starting_structure": "a measured one from the Crystallography Open Database"}, "values": {"sites": {"V": {"Vzz_1e21_V_per_m2": 8.27, "asymmetry": 0.19, "Vzz_axis": "at 20° to its shortest bond (to O)", "isotope": "51V", "quadrupole_coupling_size_MHz": 10.4, "highest_NQR_line_MHz": 2.22}, "P1": {"Vzz_1e21_V_per_m2": 4.75, "asymmetry": 0.54}, "P2": {"Vzz_1e21_V_per_m2": 4.88, "asymmetry": 0.22}, "O1": {"Vzz_1e21_V_per_m2": 9.87, "asymmetry": 0.13, "isotope": "17O", "quadrupole_coupling_size_MHz": 6.11, "highest_NQR_line_MHz": 1.83}, "O2": {"Vzz_1e21_V_per_m2": 10.2, "asymmetry": 0.15, "isotope": "17O", "quadrupole_coupling_size_MHz": 6.34, "highest_NQR_line_MHz": 1.89}, "O3": {"Vzz_1e21_V_per_m2": 9.71, "asymmetry": 0.03, "isotope": "17O", "quadrupole_coupling_size_MHz": 6.01, "highest_NQR_line_MHz": 1.8}, "O4": {"Vzz_1e21_V_per_m2": 9.42, "asymmetry": 0.17, "isotope": "17O", "quadrupole_coupling_size_MHz": 5.83, "highest_NQR_line_MHz": 1.74}, "O5": {"Vzz_1e21_V_per_m2": 13.0, "asymmetry": 0.45, "isotope": "17O", "quadrupole_coupling_size_MHz": 8.05, "highest_NQR_line_MHz": 2.33}, "O6": {"Vzz_1e21_V_per_m2": 9.31, "asymmetry": 0.07, "isotope": "17O", "quadrupole_coupling_size_MHz": 5.76, "highest_NQR_line_MHz": 1.73}, "O7": {"Vzz_1e21_V_per_m2": 9.62, "asymmetry": 0.22, "isotope": "17O", "quadrupole_coupling_size_MHz": 5.95, "highest_NQR_line_MHz": 1.77}}}, "ground_state": {"method": "r²SCAN+U", "program": "dft", "energy_above_hull_meV_per_atom": 0, "magnetic_order": "ferromagnetic", "kind_of_order_is_decided_in_this_method": false}, "notes_on_the_results": {"notes": ["By Löwdin's projections, V's d orbitals hold 3.02 electrons, and dxy + dx²−y² − (dxz + dyz)/2 − dz² is +0.60, with z along the axis of Vzz. These counts move charge from anions to cations, so they compare only between sites with like neighbours, and to about 0.03 electron. A positive imbalance makes Vzz more positive, but uneven p orbitals, which aren't counted, often outweigh it.", "The remaining notes are on the crystal's structure and ground state.", "The magnetic order is undecided, since the lowest states are too close to rank with confidence.", "The gap depends on the order: in r²SCAN+U and on the same k-points, another state, with opposed spins and no net moment, has a gap that is 0.26 eV wider.", "The electrons with a U may settle in several states, and this is the lowest that a search found in this cell."]}, "run_times": {"this_property": ["r²SCAN+U single point with electric field gradients (20 atoms, 160 k-points, spin-polarised): 22 s on 16 vCPUs (AMD EPYC).", "r²SCAN+U single point (20 atoms, 160 k-points, spin-polarised): 28 s on 16 vCPUs (AMD EPYC).", "Together these used 13 vCPU-minutes."]}}